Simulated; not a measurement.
{"formula": "Ag2BiF6", "space_group": "Pmn2_1", "property": "phonon spectrum", "method": {"name": "harmonic phonons by finite displacements in r²SCAN", "program": "Our DFT code for the forces and phonopy 4.13 for the interpolation, with our own scripts for the force constants and sums", "known_error": "In our tests of r²SCAN, 11 of 136 crystals with a measured structure had an imaginary mode, and in 7 crystals whose lowest mode was at 20i to 73i cm⁻¹, VASP's lay within 9 cm⁻¹ of it."}, "notes": ["The electrons are smeared by 0.15 eV, which weakens any anomaly that comes from the Fermi surface.", "The zone's boundary is listed only where a wave doubles the cell.", "r²SCAN can invent an imaginary mode in a magnetic metal: in our test it gave a stable ferromagnet (hcp Co) a large one, in two programs.", "The k-points can move a metal's low modes far: in our tests a denser mesh raised one by half in one metal, and made a large imaginary one real in another.", "The spectrum is that of this magnetic state, and weak moments that the real metal lacks could hide an instability.", "A negative frequency is an imaginary one.", "Wavevectors q are in the reciprocal axes of the conventional cell.", "The vibrations are calculated without spin–orbit coupling, which can shift them with such heavy atoms.", "The remaining notes are on the crystal's structure and ground state.", "Without a U, r²SCAN can turn an insulating oxide or halide with moments into a metal.", "r²SCAN can give a metal moments that are too large, or that the real one lacks, and can choose the wrong order."], "caution": "Some of these results are doubtful; see the notes after them.", "values": {"has_imaginary_modes": null, "highest_frequency_cm-1": 433, "optical_frequencies_at_gamma_cm-1": [40, 41, 46, 50, 60, 60, 63, 68, 68, 75, 81, 92, 98, 102, 107, 114, 116, 117, 121, 136, 142, 159, 161, 161, 163, 167, 175, 180, 181, 183, 185, 199, 202, 215, 220, 223, 237, 239, 245, 247, 258, 279, 295, 318, 319, 326, 336, 337, 337, 386, 386], "frequencies_at_zone_boundary_cm-1": {"q = (0, 1/2, 0)": [-12, 32, 35, 42, 49, 50, 54, 57, 59, 60, 65, 71, 76, 83, 92, 98, 105, 113, 115, 116, 118, 131, 143, 149, 158, 159, 165, 171, 171, 174, 178, 182, 184, 190, 191, 191, 200, 206, 213, 218, 249, 250, 256, 264, 279, 292, 299, 308, 317, 320, 343, 346, 393, 398], "q = (1/2, 0, 0)": [19, 19, 24, 24, 46, 46, 52, 52, 62, 62, 67, 67, 77, 77, 88, 88, 102, 102, 116, 116, 124, 124, 145, 145, 151, 151, 161, 161, 169, 169, 180, 180, 187, 187, 192, 192, 225, 225, 229, 229, 239, 239, 270, 270, 280, 280, 319, 319, 325, 325, 340, 340, 386, 386], "q = (1/2, 1/2, 1/2)": [21, 21, 37, 37, 56, 56, 60, 60, 72, 72, 78, 78, 86, 86, 92, 92, 107, 107, 118, 118, 138, 138, 143, 143, 152, 152, 168, 168, 185, 185, 189, 189, 203, 203, 217, 217, 224, 224, 227, 227, 248, 248, 268, 268, 290, 290, 306, 306, 319, 319, 341, 341, 431, 431], "q = (1/2, 0, 1/2)": [28, 28, 46, 46, 48, 48, 56, 56, 69, 69, 70, 70, 83, 83, 98, 98, 108, 108, 122, 122, 128, 128, 148, 148, 151, 151, 169, 169, 182, 182, 184, 184, 194, 194, 202, 202, 213, 213, 228, 228, 249, 249, 261, 261, 276, 276, 316, 316, 332, 332, 350, 350, 433, 433], "q = (0, 1/2, 1/2)": [28, 28, 34, 34, 57, 57, 59, 59, 66, 66, 77, 77, 93, 93, 94, 94, 102, 102, 121, 121, 136, 136, 143, 143, 152, 152, 167, 167, 192, 192, 194, 194, 199, 199, 217, 217, 223, 223, 232, 232, 248, 248, 256, 256, 290, 290, 310, 310, 318, 318, 343, 343, 431, 431], "q = (1/2, 1/2, 0)": [34, 34, 40, 40, 50, 50, 56, 56, 62, 62, 70, 70, 80, 80, 84, 84, 113, 113, 116, 116, 136, 136, 150, 150, 158, 158, 164, 164, 171, 171, 176, 176, 186, 186, 202, 202, 203, 203, 213, 213, 246, 246, 252, 252, 281, 281, 311, 311, 324, 324, 341, 341, 395, 395], "q = (0, 0, 1/2)": [34, 34, 42, 42, 50, 50, 55, 55, 60, 60, 68, 68, 94, 94, 95, 95, 110, 110, 120, 120, 130, 130, 138, 138, 152, 152, 169, 169, 177, 177, 187, 187, 194, 194, 202, 202, 218, 218, 221, 221, 258, 258, 266, 266, 285, 285, 292, 292, 343, 343, 348, 348, 433, 433]}, "dispersion_cm-1": {"(ζ, 0, 0)": {"ζ = 0": [0, 0, 0, 40, 41, 46, 50, 60, 60, 63, 67, 68, 75, 81, 92, 98, 102, 107, 114, 116, 117, 121, 136, 142, 159, 161, 161, 163, 167, 175, 180, 181, 183, 185, 199, 202, 215, 220, 223, 237, 239, 245, 247, 258, 279, 295, 318, 319, 326, 336, 337, 337, 385, 386], "ζ = 1/4*": [10, 12, 25, 34, 34, 49, 55, 55, 60, 64, 66, 69, 71, 79, 93, 98, 98, 104, 113, 114, 122, 124, 140, 141, 155, 156, 163, 164, 168, 173, 178, 182, 186, 187, 189, 200, 219, 224, 224, 237, 239, 240, 257, 264, 278, 291, 318, 319, 324, 331, 338, 340, 386, 386], "ζ = 1/2": [19, 19, 24, 24, 46, 46, 52, 52, 62, 62, 67, 67, 77, 77, 88, 88, 102, 102, 116, 116, 124, 124, 145, 145, 151, 151, 161, 161, 169, 169, 180, 180, 187, 187, 192, 192, 225, 225, 229, 229, 239, 239, 270, 270, 280, 280, 319, 319, 325, 325, 340, 340, 386, 386]}, "(0, ζ, 0)": {"ζ = 0": [0, 0, 0, 40, 41, 46, 50, 60, 60, 63, 67, 68, 75, 81, 92, 98, 102, 107, 114, 116, 117, 121, 136, 142, 159, 161, 161, 163, 167, 175, 180, 181, 183, 185, 199, 202, 215, 220, 223, 237, 239, 245, 247, 258, 279, 295, 318, 319, 326, 336, 337, 337, 385, 386], "ζ = 1/4*": [14, 21, 39, 41, 45, 45, 51, 54, 59, 66, 69, 70, 75, 84, 95, 102, 103, 103, 106, 113, 129, 133, 141, 149, 152, 158, 165, 170, 174, 177, 179, 182, 182, 188, 195, 203, 209, 212, 216, 223, 233, 241, 245, 269, 285, 290, 299, 316, 320, 331, 339, 344, 391, 393], "ζ = 1/2": [-12, 32, 35, 42, 49, 50, 54, 57, 59, 60, 65, 71, 76, 83, 92, 98, 105, 113, 115, 116, 118, 131, 143, 149, 158, 159, 165, 171, 171, 174, 178, 182, 184, 190, 191, 191, 200, 206, 213, 218, 249, 250, 256, 264, 279, 292, 299, 308, 317, 320, 343, 346, 393, 398]}, "(0, 0, ζ)": {"ζ = 0": [0, 0, 0, 40, 41, 46, 50, 60, 60, 63, 67, 68, 75, 81, 92, 98, 102, 107, 114, 116, 117, 121, 136, 142, 159, 161, 161, 163, 167, 175, 180, 181, 183, 185, 199, 202, 215, 220, 223, 237, 239, 245, 247, 258, 279, 295, 318, 319, 326, 336, 337, 337, 385, 386], "ζ = 1/8*": [-14, 16, 22, 39, 43, 44, 52, 60, 63, 64, 68, 76, 78, 79, 98, 99, 103, 104, 115, 116, 120, 121, 138, 141, 152, 162, 164, 165, 167, 179, 182, 184, 187, 198, 202, 208, 218, 220, 223, 233, 235, 242, 244, 261, 285, 289, 312, 315, 329, 335, 340, 341, 391, 392], "ζ = 1/4*": [17, 25, 31, 36, 42, 47, 50, 55, 65, 65, 72, 72, 90, 92, 98, 99, 100, 104, 119, 122, 124, 130, 137, 143, 146, 162, 163, 166, 168, 179, 186, 193, 197, 199, 206, 215, 216, 216, 222, 228, 235, 242, 246, 266, 281, 298, 301, 307, 330, 337, 344, 346, 406, 406], "ζ = 1/2": [34, 34, 42, 42, 50, 50, 55, 55, 60, 60, 68, 68, 94, 94, 95, 95, 110, 110, 120, 120, 130, 130, 138, 138, 152, 152, 169, 169, 177, 177, 187, 187, 194, 194, 202, 202, 218, 218, 221, 221, 258, 258, 266, 266, 285, 285, 292, 292, 343, 343, 348, 348, 433, 433]}}, "density_of_states": {"bin_width_cm-1": 25, "percent_of_modes": [1, 8, 11, 9, 8, 7, 9, 9, 10, 5, 4, 4, 5, 6, 0, 1, 1, 1], "percent_imaginary": 0.4}, "mean_frequency_cm-1": null, "zero_point_energy_meV_per_atom": null, "vibrational_entropy_J_per_K_mol_atoms": null, "isochoric_heat_capacity_J_per_K_mol_atoms": null}, "structure": {"cell": {"a": 11.556, "b": 5.563, "c": 4.252}, "sites": [["Ag", "4b", 0.1709, 0.2333, 0], ["Bi", "2a", 0, 0.721, 0.4433], ["F", "2a", 0, 0.397, 0.1005], ["F", "2a", 0, 0.8909, 0.9265], ["F", "4b", 0.1525, 0.4958, 0.5962], ["F", "4b", 0.167, 0.9709, 0.3962]], "relaxed_in": "r²SCAN", "starting_structure": "a calculated one from the Alexandria database"}, "ground_state": {"method": "r²SCAN", "program": "our DFT code", "energy_above_hull_meV_per_atom": 31, "magnetic_order": "ferromagnetic"}, "notes_on_the_results": {"notes": ["The force constants are from frozen waves at 8 distinct wavevectors, on a superlattice that is at least 8 Å across. The softest waves were calculated again with more k-points. One more wave was calculated, where the interpolation was imaginary. One further wave was calculated apart, and the interpolation doesn't use it.", "It isn't settled whether any mode is imaginary. The lowest calculated mode is 12i cm⁻¹ at q = (0, 1/2, 0). That mode's stiffness is within the calculation's noise of zero. It has 47% of its kinetic energy on F, 32% on Ag and 21% on Bi, and moves the atoms mostly along a. F moves furthest.", "The sums over the modes don't count as values, since they need every mode to be real, which is in doubt. With every imaginary mode, which is 0.4% of all, taken as a real one of the same size, the sums over the zone give a mean frequency of 174 cm⁻¹, a zero-point energy of 32.3 meV per atom, and at 298 K an entropy of 35.7 and a heat capacity of 23.2 J/(K·mol of atoms). The lowest gap in the spectrum runs from 350 to 385 cm⁻¹.", "It's calculated as a metal, without LO–TO splitting, so if the real crystal has a gap, the top of each band of modes may be too low.", "The forces are those of its calculated ferromagnetic order at 0 K.", "The dispersion's lines are in the reciprocal axes of the conventional cell, and run from Γ up to the wave that doubles the primitive cell. A point with * is interpolated, which is least sure for the lowest branches, and can make a real mode imaginary. On a superlattice under 10 Å across, a low mode with * can be off by half or more, as one was in our test of HfVGe. A mode with * that lies below the lowest calculated one may be the interpolation's own error. Here the interpolation may well make the lowest modes too soft.", "The remaining notes are on the crystal's structure and ground state.", "The crystal's relaxation began in space group P4_2/mnm with 18 atoms in the primitive cell, and didn't keep that symmetry."]}, "run_times": {"this_property": ["Our DFT code, r²SCAN single point, 267 runs (spin-polarised): from 26 s (18 atoms, 192 k-points) to 10 min (90 atoms, 36 k-points) on 16 vCPUs, summing to 16 h.", "Our DFT code, r²SCAN single point, 15 runs (90 atoms, 72 k-points, spin-polarised): 7.3 to 11 min each on 32 vCPUs (AMD EPYC), summing to 2.2 h.", "phonopy, phonon spectrum and thermal properties from given force constants (18 atoms): 3 s on 4 vCPUs (AMD EPYC).", "phonopy, phonon density of states from given force constants (18 atoms): 2 s on 4 vCPUs (AMD EPYC).", "phonopy, phonon dispersion from given force constants (18 atoms): 2 s on 4 vCPUs (AMD EPYC).", "Together these used 331 vCPU-hours."]}}